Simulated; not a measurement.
{"formula": "CoSi2", "space_group": "Fm-3m", "property": "surface energy and work function", "of": {"face": "(1 1 0)", "termination": "CoSi2, with CoSi2 at 1.88 Å beneath it as cut"}, "method": {"name": "r²SCAN on a slab", "program": "dft", "known_error": "In our r²SCAN tests, work functions were 0.2 eV too low on average and up to 0.7 (37 faces of 16 crystals), and five elements' mean surface energies within 21% of measurement; compounds' are untested."}, "notes": ["The slab has no spin, so any moment that Co would take up at the face is left out.", "The surface stress is rough: in our test on one face of a metal, it went from 0.8 to 1.9 N/m with the mesh and the thickness.", "The cut breaks 20.0 Co–Si (2.30 Å) and 20.0 Si–Si (2.66 Å) bonds per nm², for the two new faces together.", "The slab is bare and stoichiometric. A learned potential (PET-OMat) chose its cut and starting positions, from which r²SCAN relaxed it. A reconstruction may have been missed, and no other thickness was tried."], "values": {"surface_energy_J_per_m2": 1.94, "work_function_eV": 4.97, "tensile_surface_stress_averaged_over_directions_N_per_m": 1.7, "outer_atoms_move_out_from_slab_middle_A": {"Si": -0.07, "Co": 0.02}}, "measured": ["The measured work function is 4.77 eV, on a bulk sample (quoted by Drummond, 1999).", "A measured value depends on the face, and on how clean and flat the surface was.", "Measured on CoSi2 (Fm-3m): work function 4.4 eV (approximate mid-value of reported values).", "Measured on CoSi2 (Fm-3m): work function 4.4 eV."], "structure": {"cell": {"a": 5.315}, "sites": [["Co", "4a", 0, 0, 0], ["Si", "8c", 0.25, 0.25, 0.25]], "relaxed_in": "r²SCAN", "starting_structure": "a measured one from the Crystallography Open Database", "slab": {"atoms": 24, "thickness_A": 15.0, "surface_cell": {"a": 3.76, "b": 5.31, "gamma": 90.0}}}, "ground_state": {"method": "r²SCAN", "program": "dft", "energy_above_hull_meV_per_atom": 0, "magnetic_order": "none"}, "notes_on_the_results": {"notes": ["Another cut of this face gives 1.96 J/m²."]}, "run_times": {"this_property": ["The learned potential PET-OMat, first guess at the structure, which DFT may not use (3 atoms): 9 s on 4 vCPUs (AMD EPYC).", "The learned potential PET-OMat, screening and relaxations of candidate slabs, 3 runs (at most 112 atoms): from 29 s (1 face) to 92 s (7 faces) on 16 vCPUs (AMD EPYC), summing to 2.5 min.", "r²SCAN relaxation in a fixed cell, 5 runs (cell with vacuum): from 16 s (15 atoms, 100 k-points, 4 steps) to 5.2 min (48 atoms, 40 k-points, 4 steps) on 16 vCPUs, summing to 10 min.", "r²SCAN single point, 4 runs: from 24 s (15 atoms, 225 k-points, cell with vacuum) to 57 s (6 atoms, 3,025 k-points) on 4 vCPUs (Intel Xeon), summing to 2.6 min.", "r²SCAN single point, 5 runs: from 27 s (24 atoms, 165 k-points, cell with vacuum) to 1.9 min (48 atoms, 90 k-points, cell with vacuum) on 16 vCPUs (Intel Xeon), summing to 4.5 min.", "Together these used 4.8 vCPU-hours.", "These runs were for 5 cuts of its faces together."]}}